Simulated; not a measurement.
{"formula": "Pt6In2B", "space_group": "Fm-3m", "property": "Bader charges", "method": {"name": "r²SCAN, with Bader's analysis of the density", "program": "our DFT code", "known_error": "In our tests on over 100 crystals, our DFT code's and VASP's mean charges of an element differed by 0.01 e in the median, and by about 0.3 e at most, in perchlorates, where our DFT code's match a calculation with all the electrons."}, "notes": ["A Bader charge is not an oxidation state: in a salt it's usually smaller, and in an alloy it also counts how the atoms share the space.", "Our own script averages the atoms' charges, and gives any maximum of the density on a bond between two like atoms of a non-metal or metalloid to those atoms.", "Electrons between the atoms, as in an electride, count as an atom's unless the density has a maximum there.", "The values leave out spin–orbit coupling."], "values": {"mean_charges_e": {"Pt": -0.45, "In": 1.11, "B": 0.5}, "mean_basin_volumes_Å3": {"Pt": 17.8, "In": 13.8, "B": 5.0}}, "structure": {"cell": {"a": 8.227}, "sites": [["Pt", "24e", 0.2557, 0, 0], ["In", "8c", 0.25, 0.25, 0.25], ["B", "4a", 0, 0, 0]], "relaxed_in": "r²SCAN", "starting_structure": "a calculated one from the Alexandria database"}, "ground_state": {"method": "r²SCAN", "program": "our DFT code", "energy_above_hull_meV_per_atom": 0, "magnetic_order": "none"}, "run_times": {"this_property": ["Our DFT code, r²SCAN single point with Bader charges (9 atoms, 9×9×9 k-mesh): 19 s on 4 vCPUs (AMD EPYC)."]}}